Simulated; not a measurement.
{"formula": "BaNi3Cu2", "space_group": "P6/mmm", "property": "magnetic ordering temperature, exchange couplings and magnons", "method": {"name": "r²SCAN linear response, with a classical Monte Carlo", "program": "The DFT code and UppASD 6.0.2"}, "notes": ["The spins are turned slightly, with all the electrons free to relax, and the energy is mapped on E = −Σ J e·e over pairs of unit vectors, so a positive J favours parallel spins.", "The Curie–Weiss temperature is much rougher than an ordering temperature, and can have the wrong sign where couplings compete.", "A coupling's neighbours are the number of such pairs that an atom of its first site has, on average."], "caution": "Some of these results are doubtful; see the notes after them.", "values": {"curie_temperature_K": 52, "mean_field_temperature_K": 69, "curie_weiss_temperature_K": 69, "model_keeps_the_order": true, "magnon_bandwidth_meV": 249, "spin_wave_stiffness_meV_Å2": 380, "exchange_stiffness_pJ_per_m": 1.0, "mean_spins_with_what_they_induce_μB": {"Ni": 0.21}, "chief_couplings": [{"pair": "Ni–Ni", "distance_Å": 2.61, "neighbours": 4, "J_meV": 3.14}, {"pair": "Ni–Ni", "distance_Å": 3.91, "neighbours": 2, "J_meV": -0.28}, {"pair": "Ni–Ni", "distance_Å": 4.51, "neighbours": 4, "J_meV": 0.32}, {"pair": "Ni–Ni", "distance_Å": 5.21, "neighbours": 4, "J_meV": -0.2}, {"pair": "Ni–Ni", "distance_Å": 5.21, "neighbours": 2, "J_meV": 0.17}, {"pair": "Ni–Ni", "distance_Å": 5.97, "neighbours": 8, "J_meV": 0.32}, {"pair": "Ni–Ni", "distance_Å": 6.51, "neighbours": 12, "J_meV": 0.16}, {"pair": "Ni–Ni", "distance_Å": 7.82, "neighbours": 2, "J_meV": 0.35}, {"pair": "Ni–Ni", "distance_Å": 7.82, "neighbours": 4, "J_meV": -0.01}]}, "structure": {"cell": {"a": 5.213, "c": 3.907}, "sites": [["Ba", "1a", 0, 0, 0], ["Ni", "3g", 0.5, 0, 0.5], ["Cu", "2c", "1/3", "2/3", 0]], "relaxed_in": "r²SCAN", "starting_structure": "a calculated one from the Alexandria database"}, "ground_state": {"method": "r²SCAN", "program": "dft", "energy_above_hull_meV_per_atom": 93, "magnetic_order": "ferromagnetic", "kind_of_order_is_decided_in_this_method": false}, "notes_on_the_results": {"notes": ["In this calculation it is a metal.", "All of one atom's couplings add up to: Ni +17.7 meV. The model fades them out between 12 and 24 Å, and each sum is of the faded ones, though the chief couplings are given whole.", "In the model this order is stable against every small turn, so no spiral, canting or other order lies lower.", "Moments this small change their size as they turn, which the model leaves out, so the temperatures may be wrong by a factor of two or more.", "The magnons are from linear spin-wave theory without anisotropy. Their stiffness is the geometric mean of three principal values that run from 350 to 440 meV Å². The higher magnons would be broadened by the electrons' spin flips. The model holds these small moments at a fixed size, so its magnons may be far off.", "The response is on a k-mesh of 1,300 points, with a smearing of 0.1 eV.", "A metal's distant couplings converge slowly. In our test on 142 metals of up to 16 atoms, by the force theorem, a k-mesh 1.5 times as fine, with the couplings faded out by 36 Å, changed the mean-field temperature by a median 1%. It changed those stiffnesses and magnon speeds that we would give as values by a median 3%, and one in ten by over 14%, and it reversed the order's stability against small turns in 9 of the metals.", "The remaining notes are on the crystal's structure and ground state.", "The magnetic order is undecided, since the lowest states are too close to rank with confidence. DFT often gives a metal weak moments that the real one lacks, so this one's may not be real."]}, "run_times": {"this_property": ["r²SCAN single point (6 atoms, 175 k-points, spin-polarised, light settings): 7 s on 4 vCPUs (AMD EPYC).", "r²SCAN single point with exchange couplings (6 atoms, 1,300 k-points, spin-polarised): 3.0 min on 8 vCPUs (Intel Xeon).", "UppASD, classical Heisenberg Monte Carlo temperature scan with the model's ground state and spin waves (3 spins and 2,832 couplings per cell, supercells of some thousands of spins): 4.9 min on 4 vCPUs (AMD EPYC).", "Together these used 44 vCPU-minutes."]}}